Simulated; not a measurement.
{"formula": "LiTcO4·3H2O", "space_group": "P6_3mc", "property": "Raman spectrum", "method": {"name": "harmonic modes at Γ, from force constants by displacements in r²SCAN+rVV10, and Born charges and Raman tensors by perturbation theory in r²SCAN, with Placzek's formula for a powder's areas at 532 nm and 300 K, off resonance", "program": "The DFT code, with our own scripts for the modes, their symmetries and their areas", "known_error": "In our tests on 40 insulators, half of 110 measured Raman lines were met within 1.4%, and nine in ten within 7%; the line of largest area was the one that is measured strongest in 8 of 10 crystals (whose spectra we took from memory), and no efficiency was set against a measured one."}, "notes": ["Strongest means of largest area. Widths aren't calculated, and a narrow line may stand taller.", "Only a few kinds of bond are examined in naming a mode's motion, so it may also stretch others.", "Stability away from Γ wasn't calculated.", "The remaining notes are on the crystal's structure and ground state.", "The gap in r²SCAN+rVV10 is typically 20 to 30% too narrow, by our tests."], "caution": "Some of these results are doubtful; see the notes after them.", "structure": {"cell": {"a": 7.782, "c": 5.3}, "sites": [["Li", "2a", 0, 0, 0], ["Tc", "2b", "1/3", "2/3", 0.2021], ["O", "2b", "1/3", "2/3", 0.8808], ["O", "6c", 0.1216, 0.8784, 0.7498], ["O", "6c", 0.454, 0.546, 0.3062], ["H", "12d", 0.0667, 0.3314, 0.7543]], "relaxed_in": "r²SCAN+rVV10", "starting_structure": "a calculated one from the Materials Project"}, "values": {"lines_allowed_by_symmetry": 38, "strongest_line_cm-1": 3611, "strongest_line_percent_of_area": 19, "strongest_line_efficiency_1e-9_per_cm_per_sr": 160, "total_efficiency_1e-9_per_cm_per_sr": 840, "lines": [{"frequency_cm-1": 57, "symmetry": "A1", "area_percent_of_strongest": 4, "kinetic_energy_and_motion": "O 71%, Tc 16%; shifts H₂O groups"}, {"frequency_cm-1": 75, "symmetry": "E2", "area_percent_of_strongest": "<1", "kinetic_energy_and_motion": "O 74%, Tc 25%"}, {"frequency_cm-1": 111, "symmetry": "E2", "area_percent_of_strongest": "<1", "kinetic_energy_and_motion": "O 64%, Tc 35%"}, {"frequency_cm-1": 130, "symmetry": "E1", "area_percent_of_strongest": 3, "kinetic_energy_and_motion": "O 80%; shifts H₂O groups"}, {"frequency_cm-1": 150, "symmetry": "E1", "area_percent_of_strongest": 3, "kinetic_energy_and_motion": "O 73%; shifts H₂O groups"}, {"frequency_cm-1": 169, "symmetry": "E1", "area_percent_of_strongest": "<1", "kinetic_energy_and_motion": "O 98%"}, {"frequency_cm-1": 184, "symmetry": "E2", "area_percent_of_strongest": 1, "kinetic_energy_and_motion": "O 87%; shifts H₂O groups"}, {"frequency_cm-1": 204, "symmetry": "E2", "area_percent_of_strongest": "<1", "kinetic_energy_and_motion": "O 85%; shifts H₂O groups"}, {"frequency_cm-1": 228, "symmetry": "E1", "area_percent_of_strongest": "<1", "kinetic_energy_and_motion": "O 82%, H 17%; shifts H₂O groups"}, {"frequency_cm-1": 234, "symmetry": "E2", "area_percent_of_strongest": 8, "kinetic_energy_and_motion": "O 83%, H 16%; shifts H₂O groups"}, {"frequency_cm-1": 276, "symmetry": "E2", "area_percent_of_strongest": "<1", "kinetic_energy_and_motion": "Li 88%"}, {"frequency_cm-1": 296, "symmetry": "A1", "area_percent_of_strongest": 2, "kinetic_energy_and_motion": "O 47%, Li 47%"}, {"frequency_cm-1": 300, "symmetry": "A1", "area_percent_of_strongest": 1, "kinetic_energy_and_motion": "O 53%, Li 41%; shifts H₂O groups"}, {"frequency_cm-1": 330, "symmetry": "A1", "area_percent_of_strongest": 12, "kinetic_energy_and_motion": "O 81%, Tc 18%"}, {"frequency_cm-1": 339, "symmetry": "E1", "area_percent_of_strongest": 65, "kinetic_energy_and_motion": "O 86%"}, {"frequency_cm-1": 344, "symmetry": "E2", "area_percent_of_strongest": 48, "kinetic_energy_and_motion": "O 99%"}, {"frequency_cm-1": 350, "symmetry": "E2", "area_percent_of_strongest": 22, "kinetic_energy_and_motion": "O 82%, Tc 17%"}, {"frequency_cm-1": 351, "symmetry": "E1", "area_percent_of_strongest": 40, "kinetic_energy_and_motion": "O 63%, Li 23%"}, {"frequency_cm-1": 380, "symmetry": "E1", "area_percent_of_strongest": 2, "kinetic_energy_and_motion": "O 50%, Li 25%, H 20%"}, {"frequency_cm-1": 510, "symmetry": "E2", "area_percent_of_strongest": "<1", "kinetic_energy_and_motion": "H 92%; turns H₂O groups"}, {"frequency_cm-1": 535, "symmetry": "E1", "area_percent_of_strongest": "<1", "kinetic_energy_and_motion": "H 94%; turns H₂O groups"}, {"frequency_cm-1": 567, "symmetry": "A1", "area_percent_of_strongest": "<1", "kinetic_energy_and_motion": "H 92%; turns H₂O groups"}, {"frequency_cm-1": 571, "symmetry": "E2", "area_percent_of_strongest": 1, "kinetic_energy_and_motion": "H 91%; turns H₂O groups"}, {"frequency_cm-1": 614, "symmetry": "E1", "area_percent_of_strongest": "<1", "kinetic_energy_and_motion": "H 70%, Li 16%; turns H₂O groups"}, {"frequency_cm-1": 709, "symmetry": "E1", "area_percent_of_strongest": 4, "kinetic_energy_and_motion": "H 94%; turns H₂O groups"}, {"frequency_cm-1": 728, "symmetry": "E2", "area_percent_of_strongest": "<1", "kinetic_energy_and_motion": "H 92%; turns H₂O groups"}, {"frequency_cm-1": 901, "symmetry": "E1", "area_percent_of_strongest": 13, "kinetic_energy_and_motion": "O 78%, Tc 20%; stretches Tc–O"}, {"frequency_cm-1": 913, "symmetry": "A1", "area_percent_of_strongest": 16, "kinetic_energy_and_motion": "O 81%, Tc 19%; stretches Tc–O"}, {"frequency_cm-1": 933, "symmetry": "E2", "area_percent_of_strongest": 38, "kinetic_energy_and_motion": "O 79%, Tc 20%; stretches Tc–O"}, {"frequency_cm-1": 955, "symmetry": "A1", "area_percent_of_strongest": 95, "kinetic_energy_and_motion": "O 99%; stretches Tc–O"}, {"frequency_cm-1": 1634, "symmetry": "E1", "area_percent_of_strongest": 2, "kinetic_energy_and_motion": "H 93%; bends H₂O groups"}, {"frequency_cm-1": 1638, "symmetry": "E2", "area_percent_of_strongest": 4, "kinetic_energy_and_motion": "H 93%; bends H₂O groups"}, {"frequency_cm-1": 1659, "symmetry": "A1", "area_percent_of_strongest": "<1", "kinetic_energy_and_motion": "H 94%; bends H₂O groups"}, {"frequency_cm-1": 3565, "symmetry": "E2", "area_percent_of_strongest": 37, "kinetic_energy_and_motion": "H 96%; stretches O–H symmetrically"}, {"frequency_cm-1": 3577, "symmetry": "E1", "area_percent_of_strongest": "<1", "kinetic_energy_and_motion": "H 96%; stretches O–H symmetrically"}, {"frequency_cm-1": 3611, "symmetry": "A1", "area_percent_of_strongest": 100, "kinetic_energy_and_motion": "H 96%; stretches O–H symmetrically"}, {"frequency_cm-1": 3614, "symmetry": "E1", "area_percent_of_strongest": "<1", "kinetic_energy_and_motion": "H 92%; stretches O–H antisymmetrically"}, {"frequency_cm-1": 3617, "symmetry": "E2", "area_percent_of_strongest": 11, "kinetic_energy_and_motion": "H 92%; stretches O–H antisymmetrically"}], "optical_modes_by_where_symmetry_allows_them": {"Raman": "15E2", "Raman and infrared": "9A1 + 14E1", "neither Raman nor infrared": "5A2 + 10B1 + 5B2"}, "mean_electronic_permittivity": 2.76}, "ground_state": {"method": "r²SCAN+rVV10", "program": "dft", "energy_above_hull_meV_per_atom": 0, "magnetic_order": "none"}, "notes_on_the_results": {"notes": ["The line at 955 cm⁻¹ is 95% as strong as the strongest, so a small error could make them change places.", "In the vibration at 3611 cm⁻¹, with the largest move of an atom taken as 0.1 Å, the first-order changes of length include +0.10 Å for O–H (0.97 Å long).", "For the three strongest lines, the sites with at least 15% of the kinetic energy are: H (96%) in the A1 line at 3611 cm⁻¹; O3 (59%) and O1 (41%) in the A1 line at 955 cm⁻¹; O3 (75%) in the E1 line at 339 cm⁻¹. An element's sites are numbered in the structure's order.", "Polar modes are given at their transverse frequencies, with only the Raman area that is scattered within about 15 cm⁻¹ of those. Their longitudinal and oblique waves scatter at other frequencies, up to 3659 cm⁻¹, and are left out of the lines, the total and the shares."]}, "run_times": {"this_property": ["r²SCAN+rVV10 finite-difference Γ-point phonons with their ground state (30 atoms, 45 k-points): 86 s on 16 vCPUs (AMD EPYC).", "r²SCAN DFPT permittivity and Born charges with their ground state (30 atoms, 45 k-points, further k-points of its own for the field's response): 12 s on 16 vCPUs (AMD EPYC).", "r²SCAN DFPT Raman tensors and χ⁽²⁾ with their ground state (30 atoms, 12 k-points, 36-point k-mesh for the density and further k-points of its own for the field's response): 52 s on 16 vCPUs (AMD EPYC).", "Together these used 40 vCPU-minutes."]}}